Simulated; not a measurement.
{"formula": "Zr4NiIr", "space_group": "I422", "property": "electric field gradients and quadrupole couplings", "method": {"name": "r²SCAN", "program": "our DFT code", "known_error": "These runs use's own PAW data, which differ from the ground state's."}, "notes": ["The gradients are for atoms at rest. Vzz is the tensor's principal value of largest size. A coupling is the size of eQVzz/h, for the isotope's tabulated quadrupole moment Q (Stone, IAEA, INDC(NDS)-0833, 2021).", "Spin–orbit coupling is left out, which can move the gradients at and beside Ir. In our tests it moved some heavy elements' by next to nothing, and Bi's in Bi₂Se₃ by over half."], "caution": "Some of these results are doubtful; see the notes after them.", "structure": {"cell": {"a": 6.506, "c": 5.45}, "sites": [["Zr", "8j", 0.3342, 0.8342, 0.25], ["Ni", "2a", 0, 0, 0], ["Ir", "2b", 0, 0, 0.5]], "relaxed_in": "r²SCAN", "starting_structure": "a calculated one, made by putting other elements into a structure from the Materials Project or the Crystallography Open Database and relaxing it with the learned potential PET-OMat"}, "values": {"sites": {"Zr": {"Vzz_1e21_V_per_m2": -8.73, "asymmetry": 0.98, "isotope": "91Zr", "quadrupole_coupling_size_MHz": 37.2, "highest_NQR_line_MHz": 9.86}, "Ni": {"Vzz_1e21_V_per_m2": -1.19, "asymmetry": 0.0, "isotope": "61Ni", "quadrupole_coupling_size_MHz": 4.68, "highest_NQR_line_MHz": 2.34}, "Ir": {"Vzz_1e21_V_per_m2": -17.2, "asymmetry": 0.0, "Vzz_axis": "along c (towards a neighbouring Ni)", "isotope": "191Ir", "quadrupole_coupling_size_MHz": 339, "highest_NQR_line_MHz": 170}}}, "ground_state": {"method": "r²SCAN", "program": "our DFT code", "energy_above_hull_meV_per_atom": 18, "magnetic_order": "none"}, "notes_on_the_results": {"notes": ["By Löwdin's projections in our DFT code, Ir's d orbitals hold 8.03 electrons, and dxy + dx²−y² − (dxz + dyz)/2 − dz² is +0.04, with z along the axis of Vzz. These counts move charge from anions to cations, so they compare only between sites with like neighbours, and to about 0.03 electron. A positive imbalance makes Vzz more positive, but uneven p orbitals, which aren't counted, often outweigh it.", "The gradient at Ir is less sure than the known error says.", "The gradient at Ni is less sure than the known error says. In our repeats of gradients over 0.3 × 10²¹ V/m² that passed our other checks, our DFT code's and VASP's sizes differed by over a quarter at 17 of 48 sites of Ni, against 4% of the sites of most other elements.", "At Zr and Ni, a coarser mesh of k-points may change the gradient by up to a quarter, or by 0.04 × 10²¹ V/m² where it is small.", "Where the asymmetry is near 1, Vzz's sign and axis say little."]}, "run_times": {"this_property": ["Our DFT code, r²SCAN single point with electric field gradients (6 atoms, 15×15×15 k-mesh): 59 s on 4 vCPUs (Intel Xeon).", "Our DFT code, r²SCAN single point with electric field gradients on a coarser k-mesh as a check (6 atoms, 12×12×12 k-mesh): 41 s on 4 vCPUs (Intel Xeon).", "Our DFT code, r²SCAN single point (6 atoms, 9×9×9 k-mesh): 23 s on 4 vCPUs (AMD EPYC).", "Together these used 8.2 vCPU-minutes."]}}